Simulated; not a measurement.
{"formula": "Ag3SbSe4", "space_group": "Pmn2_1", "property": "point defect", "of": {"defect": "interstitial Se"}, "method": {"name": "r²SCAN+rVV10 supercell at one k-point, searched from several starting structures in PBEsol, corrected for its size, and set against HSE06's band edges", "program": "VASP 6.6.1, with our DFT code for the band edges and the permittivity, and pydefect 0.10.1 for the correction"}, "notes": ["Charges from 0 to −2 were calculated, in a supercell of 48 atoms whose images lie 10.2 Å apart. There, at one mean-value k-point, away from Γ, VASP relaxed seven defect structures with PBEsol, and then, with r²SCAN+rVV10, the best at each charge that the defect held. A relaxation stops, often at its first step in the second functional, once it is predicted to gain under 4 meV more in the first or 8 meV in the second, and that gain is counted. One that runs out of steps may have up to 50 meV left. The size correction (after Kumagai and Oba) uses a static permittivity of 11.6 to 12.3 by axis, from our DFT code's perturbation theory with r²SCAN. That functional gives this crystal a direct gap of only 0.37 eV, so the permittivity is a rough one, from a coarse k-mesh that avoids the points of high symmetry.", "Only its likeliest places were calculated, so a lower one may have been missed.", "The remaining notes are on the crystal's structure and ground state.", "r²SCAN+rVV10 puts Cu's and Ag's filled d levels too high, so such a compound's gap is typically 0.6 to 1.1 eV too narrow, and can close."], "caution": "Some of these results are doubtful; see the notes after them.", "values": {"stable_charges": null, "transition_levels": null, "formation_energy_with_fermi_level_at_valence_band_top_eV": null, "formation_energy_with_fermi_level_in_mid_gap_eV": null}, "structure": {"cell": {"a": 8.137, "b": 7.531, "c": 6.805}, "sites": [["Ag", "2a", 0, 0.1641, 0], ["Ag", "4b", 0.203, 0.2804, 0.3669], ["Sb", "2a", 0, 0.8039, 0.3981], ["Se", "2a", 0, 0.0964, 0.5783], ["Se", "2a", 0, 0.8192, 0.0285], ["Se", "4b", 0.2454, 0.6238, 0.5025]], "relaxed_in": "r²SCAN+rVV10", "starting_structure": "a guess, made by putting other elements into another crystal's structure, and relaxing or resizing it with learned potentials"}, "ground_state": {"method": "r²SCAN+rVV10", "program": "our DFT code", "energy_above_hull_meV_per_atom": 46, "magnetic_order": "none"}, "notes_on_the_results": {"notes": ["The band edges are HSE06's, by our DFT code, 0.9 eV apart. Aligned by the mean electrostatic potential, HSE06's valence-band top lies 0.34 eV below r²SCAN+rVV10's, and its conduction-band bottom 0.21 eV above r²SCAN+rVV10's, whose gap is 0.32 eV with the supercell's settings. These values leave out spin–orbit coupling, which hardly changes the ground state's gap. Unless it is said below, a deep level stays put while those edges move, so its depth changes by that edge's shift.", "The defect's levels aren't settled, since at a charge of 0 and −2 the whole cell rearranged. Started from the same rearrangement, the perfect supercell gains nothing that matters in PBEsol, so the rearrangement is the defect's own, and reaches too far for this cell.", "These further numbers aren't settled. States at a charge of 0 and −2 aren't counted, since the whole cell rearranged. If they are counted, then by r²SCAN+rVV10's own states, at 0 and −2, the charge is 0 throughout the gap, and the uncounted state at a charge of −2 misses being stable by 0.31 eV. The formation energy in mid-gap is then 0.87 eV, under the conditions of growth that favour the defect most.", "The test by which the rearrangement is called the defect's own counts from a perfect supercell that had already rearranged with no defect. By PBEsol, that cell's atoms had moved by 0.26 Å in the root mean square, and it had fallen by 0.39 eV (8 meV per atom). So at the search's rough settings the crystal itself isn't stable, and the rearrangement may not be the defect's own.", "The remaining notes are on the crystal's structure and ground state.", "The crystal's relaxation moved far from the starting structure.", "The ground state's band edges weren't searched for again with spin–orbit coupling, so its gap with that may be too wide."], "on_the_method": {"known_error": "This sort of defect wasn't checked systematically, but donors' levels deeper than 0.1 eV were 0.4 eV from measured ones on average, and anion vacancies' 0.6 eV; formation energies were 0.5 eV off for Schottky and Frenkel pairs, nearly all in halides, and a like calculation of neutral oxygen vacancies was 0.8 eV off."}}, "run_times": {"this_property": ["Our DFT code, r²SCAN single point, 2 runs (16 atoms): 21 s (24 k-points) and 41 s (96 k-points) on 4 vCPUs (AMD EPYC).", "Our DFT code, r²SCAN single point with band energies (16 atoms, 54 k-points, bands at 63 k-points): 28 s on 16 vCPUs (AMD EPYC).", "Our DFT code, r²SCAN single point with band energies, 2 runs (16 atoms, 54 k-points): 34 s (bands at 9 k-points) and 35 s (bands at 7 k-points) on 4 vCPUs (AMD EPYC).", "Our DFT code, HSE06 single point with band energies (16 atoms, 36 k-points, bands at 2 k-points): 5.0 min on 16 vCPUs (AMD EPYC).", "Our DFT code, HSE06 single point (16 atoms, 36 k-points): 5.2 min on 16 vCPUs (AMD EPYC).", "Our DFT code, r²SCAN single point with band energies (16 atoms, 54 k-points, bands at 4 k-points): 24 s on 4 vCPUs (AMD EPYC).", "Our DFT code, r²SCAN DFPT permittivity and Born charges with their ground state (16 atoms, 24 k-points): 6.6 min on 16 vCPUs (AMD EPYC).", "Our DFT code, r²SCAN DFPT Γ-point phonons with their ground state (16 atoms, 24 k-points): 52 min on 16 vCPUs (AMD EPYC).", "pydefect, finite-size charge corrections, 3 runs: 3 to 4 s each on 4 vCPUs (AMD EPYC), summing to 10 s.", "Its runs, timed or not, include those on the perfect crystal, and any on an element, but not those behind its hull of competing phases."]}}